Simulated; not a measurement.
{"formula": "Y3FeIn2Al3", "space_group": "P-62m", "property": "orbital make-up of the electronic states", "method": {"name": "r²SCAN, with Löwdin's projections of the states", "program": "our DFT code", "known_error": "In our tests on 61 crystals, our DFT code and VASP agreed within 0.05 eV on a centre and 1 point on a share nine times in ten, but another choice of orbitals often changes a share by 10 to 60% of itself, and typically moves a centre by 0.1 eV, or by 0.3 for an early metal's d and 0.7 for a metal's p."}, "notes": ["Our DFT code projects the states on free atoms' orbitals, made orthogonal by Löwdin's method, and our own script averages over energy, so counts and shares are approximate.", "A shell's centre is the mean energy of the middle 80% of its filled states, over all its element's atoms, and its marks are the means around their 10% and 90% points. Its count includes its share of the bonds, so a formally empty shell has one too.", "Energies are from the Fermi level, and states are counted down to −12 eV, or −17 for Y 4d, In 5s, In 5p and Al 3p. A shell may have gaps between its marks, so its centre is a mean and needn't be a level. Weight in a distant band can pull a mark far out, and the centre too.", "Densities of states are of both spins, and are converged to about 5%, except beside narrow peaks and in dips. Those at the Fermi level are averaged over about 0.1 eV, so beside a steep edge they take in its tail.", "The rest of the states lies in shells that aren't named, such as most elements' outer s, or in no orbital, as between the atoms. Most metals' empty p shells aren't projected on, so their neighbours' counts and shares take in part of that weight.", "The d shell of Y is wide enough to take in part of the neighbours' states, so its weight in the filled states and at the Fermi level can be too high.", "These states are calculated without spin–orbit coupling, which would split In 5p.", "The remaining notes are on the crystal's structure and ground state.", "r²SCAN puts the magnetic metals Cr, Fe and Co too low in energy beside many of their compounds, so one that has been made can seem unstable, most of all where that element is among its competing phases.", "r²SCAN can give a metal moments that are too large, or that the real one lacks, and can choose the wrong order."], "caution": "The crystal's structure or ground state is in some doubt; see the notes after the results.", "values": {"filled_shells": {"Y 4d": {"electrons_per_atom": 2.1, "centre_eV": -1.99, "lower_mark_eV": -5.7, "upper_mark_eV": -0.4}, "Fe 3d": {"electrons_per_atom": 6.7, "centre_eV": -2.35, "lower_mark_eV": -3.6, "upper_mark_eV": -0.6}, "In 5s": {"electrons_per_atom": 1.0, "centre_eV": -6.07, "lower_mark_eV": -7.9, "upper_mark_eV": -2.8}, "In 5p": {"electrons_per_atom": 2.4, "centre_eV": -2.23, "lower_mark_eV": -5.7, "upper_mark_eV": -0.6}, "Al 3p": {"electrons_per_atom": 2.3, "centre_eV": -2.91, "lower_mark_eV": -6.7, "upper_mark_eV": -0.8}}, "states_at_the_fermi_level_per_eV_per_atom": 0.28, "mean_states_per_eV_per_atom_in_ranges_from_the_fermi_level": {"−1.5 to 0 eV": 0.7, "−0.3 to 0 eV": 0.32, "0 to 0.3 eV": 0.33, "0 to 1.5 eV": 0.53}, "shares_at_the_fermi_level_percent": {"Y 4d": 44, "Fe 3d": 17, "Al 3p": 16, "In 5p": 14, "In 5s": 1, "the rest": 9}, "states_at_the_fermi_level_per_eV_per_atom_of_its_element": {"Y 4d": 0.37, "Fe 3d": 0.42, "In 5s": 0.008, "In 5p": 0.17, "Al 3p": 0.13}}, "structure": {"cell": {"a": 7.187, "c": 4.378}, "sites": [["Y", "3f", 0.4021, 0, 0], ["Fe", "1a", 0, 0, 0], ["In", "2d", "1/3", "2/3", 0.5], ["Al", "3g", 0.7753, 0, 0.5]], "relaxed_in": "r²SCAN", "starting_structure": "a calculated one from the Alexandria database"}, "ground_state": {"method": "r²SCAN", "program": "our DFT code", "energy_above_hull_meV_per_atom": 69, "magnetic_order": "antiferromagnetic"}, "notes_on_the_results": {"notes": ["Within 1.5 eV of the Fermi level the density of states, per eV and atom and averaged over about 0.1 eV, is highest (1.00) at −0.70 eV. It stays above half of that from −1.98 to −0.38 eV, which reaches beyond those 1.5 eV. Within 1.5 eV of the Fermi level it is lowest (0.27) at −0.05 eV.", "The remaining notes are on the crystal's structure and ground state.", "In its magnetic order, a distortion shifts atoms by up to 0.04 Å, which is averaged out in the structure that is given."]}, "run_times": {"this_property": ["Our DFT code, r²SCAN single point with density of states (18 atoms, 120 k-points, 810-point k-mesh for the density of states, spin-polarised): 2.2 min on 16 vCPUs (AMD EPYC)."]}}